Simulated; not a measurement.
{"formula": "C8H9CoNO6", "space_group": "P-1", "property": "refractive index and optical absorption", "method": {"name": "r²SCAN+rVV10 by independent particles, moved to HSE06's gap, without excitons, local fields, phonons or spin–orbit coupling", "program": "dft", "known_error": "We have no test on magnets, and in our tests on 54 other crystals with direct gaps over 1.2 eV, it missed the refractive index measured below the gap by 3% on average."}, "notes": ["The onsets share the error of HSE06's gap. In our tests on 44 magnetic insulators of 3d metals, HSE06 missed the measured gap, mostly an edge of absorption, by 0.7 eV on average, and was usually too wide.", "Coordinates of k are in the reciprocal axes of the conventional cell.", "The remaining notes are on the crystal's structure and ground state.", "Without a U, the gap in r²SCAN+rVV10 of a compound with moments on an open d shell can be several times too narrow.", "r²SCAN+rVV10 can choose the wrong magnetic order, or give one to a crystal that really has none."], "caution": "Some of these results are doubtful; see the notes after them.", "values": {"refractive_index_at_long_wavelengths": 1.72, "electronic_permittivity": 2.95, "refractive_index_at_589_nm": 1.75, "refractive_index_at_589_nm_by_polarisation": {"at 35° from b": 1.53, "at 49° from a": 1.84, "at 36° from c": 1.87}, "birefringence_at_long_wavelengths": 0.309, "birefringence_at_589_nm": 0.341, "abbe_number": 29, "onset_of_direct_absorption_at_1_per_μm_eV": 4.03, "onset_above_band_gap_eV": 0.33, "onset_of_direct_absorption_at_10_per_μm_eV": 5.04, "direct_absorption_at_589_nm_per_μm": 0, "efficiency_of_an_ideal_solar_cell_0.5_μm_thick_by_direct_absorption_percent": 0.1}, "structure": {"cell": {"a": 6.436, "b": 7.943, "c": 10.179, "alpha": 113.31, "beta": 101.12, "gamma": 98.96}, "sites": [["N", "2i", 0.1351, 0.4538, 0.2024], ["H", "2i", 0.0149, 0.4071, 0.1046], ["H", "2i", 0.0686, 0.419, 0.2744], ["H", "2i", 0.1002, 0.2792, 0.5818], ["H", "2i", 0.1461, 0.1066, 0.3855], ["H", "2i", 0.1941, 0.8409, 0.8834], ["H", "2i", 0.2403, 0.2414, 0.7078], ["H", "2i", 0.266, 0.3482, 0.9546], ["H", "2i", 0.4027, 0.1249, 0.4352], ["H", "2i", 0.3978, 0.3824, 0.3942], ["Co", "2i", 0.2023, 0.7587, 0.3046], ["C", "2i", 0.2383, 0.7468, 0.6047], ["C", "2i", 0.3094, 0.3691, 0.1761], ["C", "2i", 0.331, 0.7797, 0.8657], ["C", "2i", 0.3788, 0.7721, 0.1108], ["C", "2i", 0.3622, 0.3231, 0.0417], ["C", "2i", 0.3832, 0.733, 0.7316], ["C", "2i", 0.4369, 0.3412, 0.2888], ["C", "2i", 0.4559, 0.7485, 0.9778], ["O", "2i", 0.0413, 0.7428, 0.6009], ["O", "2i", 0.1213, 0.2979, 0.6849], ["O", "2i", 0.1733, 0.7483, 0.0953], ["O", "2i", 0.2553, 0.0464, 0.415], ["O", "2i", 0.3253, 0.7538, 0.5038], ["O", "2i", 0.5051, 0.8034, 0.2341]], "relaxed_in": "r²SCAN+rVV10", "starting_structure": "a measured one from the Crystallography Open Database"}, "ground_state": {"method": "r²SCAN+rVV10", "program": "dft", "energy_above_hull_meV_per_atom": 127, "magnetic_order": "antiferromagnetic"}, "notes_on_the_results": {"notes": ["Every transition is moved up by 1.88 eV, which makes the least direct gap 3.70 eV, as in HSE06. That is also its band gap.", "The transition across r²SCAN+rVV10's least direct gap, at the zone-boundary point k = (0, 0.5, 0), is forbidden or nearly so: its Kane energy 2|p|²/m is under 0.01 eV. The first transition at that point whose mean Kane energy is 1 eV or more lies 2.93 eV higher.", "Direct absorption that is under 1 per μm, but can still matter in a thick piece, begins at the least direct gap of 3.70 eV.", "Some polarisation reaches 1 per μm at 4.02 eV, and at 4.69 eV all of them do, a spread of 0.67 eV. The first polarisation lies at 16° from c and the last at 50° from b, 83° apart.", "Up to 11 eV, the mean ε₂, smoothed, has 5 peaks, of which the lowest in energy and the most prominent are 0.96 at 5.1 eV, 3.5 at 6.4 eV, 3.1 at 7.0 eV and 1.4 at 10.3 eV.", "The shift exceeds the gap that it corrects, so the strength of the absorption near the edge is uncertain. Where that absorption is strong, the index is uncertain too, even at long wavelengths. In a magnet one shift for all transitions is crude, and those within an ion's own shell, which colour many such crystals, are missing. Local fields would lower the index and the absorption most for light polarised perpendicular to its chains."]}, "run_times": {"this_property": ["HSE06 single point with band energies (50 atoms, 18 k-points, bands at 8 k-points, spin-polarised): 4.5 min on 16 vCPUs (AMD EPYC).", "r²SCAN+rVV10 single point with independent-particle optics, with its SCF unconverged, 2 runs (50 atoms, 96 k-points, spin-polarised): 11 min (125 empty bands) and 11 min (1 k-point for the optics, 74 empty bands) on 16 vCPUs (AMD EPYC).", "r²SCAN+rVV10 single point with independent-particle optics, 2 runs (50 atoms, 96 k-points, spin-polarised): 8.4 min (1 k-point for the optics, 74 empty bands) and 44 min (125 empty bands) on 16 vCPUs (AMD EPYC).", "Together these used 21 vCPU-hours."]}}